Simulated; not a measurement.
{"formula": "EuPd2Sb2", "space_group": "P4/nmm", "property": "surface energy and work function", "of": {"face": "(1 0 1)", "termination": "half a plane of Eu, with PdSb at 1.06 Å beneath it as cut"}, "method": {"name": "r²SCAN on a slab", "program": "dft", "known_error": "In our r²SCAN tests on four faces of Fe and Ni, work functions were 0.25 to 1.0 eV too low, and Fe's mean surface energy matched measurement; other magnets' are untested."}, "notes": ["The slab was started in the crystal's magnetic order, and no other was tried at the face.", "The surface stress is rough: in our test on one face of a metal, it went from 0.8 to 1.9 N/m with the mesh and the thickness.", "The moments are sizes, for each element's outermost atoms, however deep those lie. Each is within a sphere whose radius is about 0.4 of its atom's shortest bond, so a change in that bond at the face changes the value by that alone.", "The cut leaves half of one plane on each side, and a face that ends in a whole plane can have very different values.", "The cut breaks 14.8 Eu–Pd (3.47 to 3.56 Å), 14.8 Eu–Sb (3.49 to 3.62 Å), 7.4 Pd–Sb (2.69 Å) and 3.7 Pd–Pd (3.27 Å) bonds per nm², for the two new faces together.", "The slab is bare and stoichiometric. A learned potential (PET-OMat) chose its cut and starting positions, from which r²SCAN relaxed it. A reconstruction may have been missed, and no other thickness was tried.", "The values leave out spin–orbit coupling.", "The remaining notes are on the crystal's structure and ground state.", "r²SCAN can make the volume of a compound of divalent Eu 5% too small.", "r²SCAN puts europium's filled 4f states too high, which often closes a gap.", "r²SCAN can choose the wrong magnetic order in a metal."], "caution": "The crystal's structure or ground state is in some doubt; see the notes after the results.", "structure": {"origin_choice": 2, "cell": {"a": 4.627, "c": 10.717}, "sites": [["Eu", "2c", 0.25, 0.25, 0.2408], ["Pd", "2a", 0.75, 0.25, 0], ["Pd", "2c", 0.25, 0.25, 0.6288], ["Sb", "2b", 0.75, 0.25, 0.5], ["Sb", "2c", 0.25, 0.25, 0.872]], "relaxed_in": "r²SCAN", "starting_structure": "a calculated one from the Materials Project", "slab": {"atoms": 60, "thickness_A": 12.7, "surface_cell": {"a": 9.25, "b": 12.56, "gamma": 68.4}}}, "values": {"surface_energy_J_per_m2": 0.79, "work_function_eV": 3.14, "tensile_surface_stress_averaged_over_directions_N_per_m": 1.0, "outer_atoms_move_out_from_slab_middle_A": {"Eu": {"least": -0.5, "greatest": -0.39}}, "moment_within_spheres_of_topmost_atoms_μB": {"Eu": 6.88}, "their_moment_within_spheres_in_the_crystal_μB": {"Eu": 6.85}}, "ground_state": {"method": "r²SCAN", "program": "dft", "energy_above_hull_meV_per_atom": 0, "magnetic_order": "antiferromagnetic"}, "notes_on_the_results": {"notes": ["Another cut of this face gives 0.76 J/m².", "The remaining notes are on the crystal's structure and ground state.", "Learned potentials relaxed some other structures of this formula and put them higher, and DFT didn't calculate them, so one may still be lower.", "Spin–orbit coupling takes the ground state's density of states at the Fermi level from 0.54 to 0.77 per eV per atom. So large a change may come from a sharp peak, and is then unreliable."]}, "run_times": {"this_property": ["The learned potential PET-OMat, first guess at the structure, which DFT may not use (20 atoms): 12 s on 4 vCPUs (AMD EPYC).", "The learned potential PET-OMat, screening and relaxations of candidate slabs, 4 runs (at most 96 atoms): from 62 s (1 face) to 4.7 min (8 faces) on 16 vCPUs (AMD EPYC), summing to 9.0 min.", "r²SCAN relaxation in a fixed cell, 4 runs (spin-polarised, cell with vacuum): from 86 s (20 atoms, 36 k-points, 4 steps) to 7.9 min (60 atoms, 12 k-points, 6 steps) on 16 vCPUs, summing to 22 min.", "r²SCAN single point, 7 runs (spin-polarised): from 2.2 min (20 atoms, 567 k-points) to 7.4 min (60 atoms, 30 k-points, cell with vacuum) on 16 vCPUs (Intel Xeon), summing to 33 min.", "Together these used 17 vCPU-hours.", "These runs were for 4 cuts of its faces together."]}}